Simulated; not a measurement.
{"formula": "Ru7IrO16", "space_group": "Immm", "property": "surface energy and work function", "of": {"face": "(0 0 1)", "terminations": ["Ru2O4, with Ru2O4 at 1.56 Å and Ru2O4 at 3.12 Å beneath it as cut", "RuIrO4, with Ru2O4 at 1.56 Å beneath it as cut"]}, "method": {"name": "r²SCAN on a slab", "program": "dft", "known_error": "In our r²SCAN tests on four faces of Fe and Ni, work functions were 0.25 to 1.0 eV too low, and Fe's mean surface energy matched measurement; other magnets' are untested."}, "notes": ["Those differ slightly, which adds to the error of any difference between the runs, and can by itself fail a check.", "The slab was started in the crystal's magnetic order, and no other was tried at the face.", "The surface stress is rough: in our test on one face of a metal, it went from 0.8 to 1.9 N/m with the mesh and the thickness.", "The moments are sizes, for each element's outermost atoms, however deep those lie. Each is within a sphere whose radius is about 0.4 of its atom's shortest bond, so a change in that bond at the face changes the value by that alone.", "The cut breaks 14.9 Ru–O (1.99 to 2.00 Å) and 5.0 Ir–O (1.99 Å) bonds per nm², for the two new faces together.", "The slab's two sides differ, so its energy and stress are their means, and any pair of numbers is in the order of the terminations.", "The slab is bare and stoichiometric. A learned potential (PET-OMat) chose its cut and starting positions, from which r²SCAN relaxed it, with its middle held. A reconstruction may have been missed, and no other thickness was tried.", "The values leave out spin–orbit coupling.", "The remaining notes are on the crystal's structure and ground state.", "Without a U, r²SCAN can turn an insulating oxide or halide with moments into a metal.", "The magnetic orders were compared without spin–orbit coupling, which is strong on Ru, and can change which is lowest.", "r²SCAN can give a metal moments that are too large, or that the real one lacks, and can choose the wrong order."], "values": {"mean_surface_energy_J_per_m2": 2.19, "work_function_eV": [4.43, 4.64], "mean_tensile_surface_stress_averaged_over_directions_N_per_m": -0.8, "outer_atoms_move_out_from_slab_middle_A": [{"Ru": -0.14, "O": -0.08}, {"Ir": -0.08, "O": -0.09, "Ru": -0.13}], "moment_within_spheres_of_topmost_atoms_μB": [{"Ru": 0.55}, {"Ru": 0.64}], "their_moment_within_spheres_in_the_crystal_μB": [{"Ru": 0.68}, {"Ru": 0.7}]}, "structure": {"cell": {"a": 6.351, "b": 6.353, "c": 12.48}, "sites": [["Ru", "2a", 0, 0, 0], ["Ru", "4i", 0, 0, 0.2495], ["Ru", "4j", 0.5, 0, 0.1246], ["Ru", "4j", 0.5, 0, 0.3746], ["Ir", "2c", 0.5, 0.5, 0], ["O", "4e", 0.3042, 0, 0], ["O", "4f", 0.1944, 0.5, 0], ["O", "8l", 0, 0.1956, 0.1251], ["O", "8l", 0, 0.1943, 0.3746], ["O", "8m", 0.3055, 0, 0.2497]], "relaxed_in": "r²SCAN", "starting_structure": "an ordered model of a disordered alloy, made by putting other elements into a structure from the Materials Project or the Crystallography Open Database and relaxing it with the learned potential PET-OMat", "slab": {"atoms": 48, "thickness_A": 12.5, "surface_cell": {"a": 6.35, "b": 6.35, "gamma": 90.0}}}, "ground_state": {"method": "r²SCAN", "program": "dft", "energy_above_hull_meV_per_atom": 0, "magnetic_order": "ferrimagnetic"}, "notes_on_the_results": {"notes": ["Another cut of this face gives 2.09 J/m², as the mean of its two sides."]}, "run_times": {"this_property": ["The learned potential PET-OMat, first guess at the structure, which DFT may not use (24 atoms): 9 s on 4 vCPUs (AMD EPYC).", "The learned potential PET-OMat, screening and relaxations of candidate slabs, 3 runs (at most 96 atoms): from 78 s (1 face) to 5.6 min (12 faces) on 16 vCPUs (AMD EPYC), summing to 10 min.", "r²SCAN relaxation in a fixed cell, 4 runs (spin-polarised, cell with vacuum): from 1.7 min (48 atoms, 36 k-points, 5 steps) to 3.5 min (96 atoms, 18 k-points, 6 steps) on 16 vCPUs (AMD EPYC), summing to 10 min.", "r²SCAN single point, 2 runs (spin-polarised, cell with vacuum): 8.9 min (48 atoms, 81 k-points) and 20 min (96 atoms, 45 k-points) on 16 vCPUs (AMD EPYC).", "r²SCAN single point (96 atoms, 40 k-points, spin-polarised, cell with vacuum): 16 min on 32 vCPUs (AMD EPYC).", "r²SCAN single point, 6 runs (spin-polarised): from 1.7 min (24 atoms, 972 k-points) to 7.3 min (48 atoms, 480 k-points) on 16 vCPUs, summing to 20 min.", "r²SCAN single point, 2 runs (96 atoms, 40 k-points, spin-polarised, cell with vacuum): 6.8 to 13 min each on 32 vCPUs.", "r²SCAN relaxation in a fixed cell, 3 runs (96 atoms, 20 k-points, spin-polarised, cell with vacuum): from 76 min (6 steps) to 86 min (8 steps) on 16 vCPUs (AMD EPYC), summing to 4.1 h.", "Together these used 103 vCPU-hours.", "These runs were for 7 cuts of its faces together."]}}